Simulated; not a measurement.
{"formula": "ScAu3Al2", "space_group": "P6_3/mmc", "property": "optical response and colour of a metal", "method": {"name": "r²SCAN", "program": "dft", "known_error": "In our tests on 21 metals, its reflectance near 633 nm missed the measured one by 4 percentage points in the median, but by 19 to 28 in copper, TiN and AuAl₂, and in an earlier test by 38 in VN."}, "notes": ["The spectrum is that of independent particles, without local fields or spin–orbit coupling. The free electrons' damping isn't calculated, but taken as 0.1 eV. The transitions between bands are smeared by 0.1 eV, and their lifetimes, which would smooth peaks and dips, are left out.", "A reflectance is a flat surface's at normal incidence, and the colour is that of its mirror reflection in daylight. They and ε are means over polarisations. The film is free-standing and has that mean ε, and the sunlight is AM1.5G. The sphere is far smaller than the wavelength, and a value for a range is a mean over photon energy.", "r²SCAN puts the filled d bands of Au too high, so any transitions from them begin too low, in a true metal by some tenths of an eV.", "The lowest plasmon is taken as the first energy at which ε₁ rises through zero with an ε₂ under 2, or under 5 if that zero is sharp. The strongest peak of energy loss can lie far higher. Over 8 eV ε₁ often grazes zero, so the plasmon can be many eV wide, and another zero could have counted. Its energy hasn't been tested against measurement."], "structure": {"cell": {"a": 4.396, "c": 12.6}, "sites": [["Sc", "2b", 0, 0, 0.25], ["Au", "2a", 0, 0, 0], ["Au", "4f", "1/3", "2/3", 0.1379], ["Al", "4f", "1/3", "2/3", 0.5793]], "relaxed_in": "r²SCAN", "starting_structure": "a calculated one from the Alexandria database"}, "values": {"unscreened_plasma_energy_of_free_electrons_eV": 4.6, "least_unscreened_plasma_energy_over_polarisations_eV": 2.21, "polarisation_of_plasmon_and_onset": "across c", "lowest_plasmon_eV": 13.26, "interband_onset_eV": null, "reflectance_percent": {"450 nm": 55, "550 nm": 58, "633 nm": 59, "650 nm": 59}, "permittivity_at_633_nm": {"ε1": -6.2, "ε2": 21}, "interband_ε2": {"0.5 eV": 23, "0.75 eV": 44, "1 eV": 53, "1.25 eV": 46, "1.5 eV": 31, "2 eV": 20, "3 eV": 13, "5 eV": 5.9}, "plasmonic_quality_−ε1/ε2_at_633_nm": 0.29, "colour_CIELAB": {"L*": 81, "a*": -1, "b*": 3, "C*": 3}, "sunlight_absorbed_by_an_opaque_piece_percent": 36, "daylight_through_a_10_nm_film_percent": 23, "width_of_hyperbolic_range_eV": 0.12, "absorption_of_a_small_sphere_in_water_um2_per_um3": {"400 to 700 nm": 16, "700 to 1350 nm": 4.6}, "mean_interband_ε2_from_800_to_2500_nm": 42}, "ground_state": {"method": "r²SCAN", "program": "dft", "energy_above_hull_meV_per_atom": 60, "magnetic_order": "none"}, "notes_on_the_results": {"notes": ["The free electrons' plasma energy is 4.60 eV (5.4 across c and 2.2 along c). The plasmon is given for light polarised across c, where the crystal conducts best. With the transitions between bands, the lowest plasmon lies at 13.26 eV, where that polarisation's ε₁ rises through zero and ε₂, with the free electrons' part, is 1.6.", "Up to 8 eV, the mean ε₂ of the transitions between bands has a local peak of 53 at 1.0 eV. For light polarised across c, the ε₂ of the transitions between bands is already over 1 at 0.3 eV, the lowest energy that is looked at, so no onset is given. A clear window, in which it stays under 1 just above the plasmon, is looked for only where the plasmon lies under 5 eV.", "At 633 nm, by axis, ε is −0.87 + 18i across c and −17 + 26i along c. Depending on the polarisation, it reflects 53% across c and 71% along c, a contrast of 18 points.", "The absorption of a small sphere of it in water has no strong, clear peak between 0.5 and 5 eV, but rises to 91 μm² per μm³ by 5 eV. The sphere's plasmon needs ε₁ near −3.5 and a small ε₂.", "From 0.40 eV to 0.52 eV the crystal is hyperbolic: ε₁ is negative for one polarisation and positive for another, and in both larger in size than ε₂. The loss matters least at 0.43 eV, where ε is −110 + 62i across c and 27 + 14i along c. Its lower end is set by the positive ε₁, and just beyond it ε is 18 + 18i along c. Its upper end is set by the negative ε₁, and just beyond it ε is −51 + 54i across c."]}, "run_times": {"this_property": ["r²SCAN single point with independent-particle optics (12 atoms, 400 k-points, 149 bands, k·p interpolation between the k-points): 89 s on 4 vCPUs (AMD EPYC)."]}}